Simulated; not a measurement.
{"formula": "PtSnO4", "space_group": "Cmmm", "property": "spin–orbit splittings at the band edges", "method": {"name": "r²SCAN with spin–orbit coupling", "program": "dft", "known_error": "In our tests on 11 semiconductors with no atom heavier than tellurium, r²SCAN's split-off energies were typically 5% under the measured ones (in Carrier and Wei, arXiv:cond-mat/0403409), while its gaps are usually too narrow, and its spin splittings have had only one test against measurement (Sakano et al., arXiv:1205.3005)."}, "notes": ["The bands, and so the gap, were made self-consistent with spin–orbit coupling, with no atom moved.", "The crystal has an inversion, which with time reversal keeps every level twofold, so no band's spins are split.", "Coordinates of k are in the reciprocal axes of the conventional cell.", "The remaining notes are on the crystal's structure and ground state.", "The ground state's two gaps alone don't show whether spin–orbit coupling has inverted the bands."], "caution": "The crystal's structure or ground state is in some doubt; see the notes after the results.", "values": {"r²SCAN_gap_without_the_coupling_eV": 0.16, "r²SCAN_gap_with_the_coupling_eV": 0.44, "valence_top_at": "zone-boundary point k = (0, 0, 0.5)", "conduction_bottom_at": "zone-boundary point k = (0, 1, 0)", "valence_spin_splitting_meV": 0, "valence_spin_splitting_coefficient_α_eV_Å": 0, "conduction_spin_splitting_meV": 0, "conduction_spin_splitting_coefficient_α_eV_Å": 0}, "structure": {"cell": {"a": 6.539, "b": 6.599, "c": 3.198}, "sites": [["Pt", "2a", 0, 0, 0], ["Sn", "2c", 0.5, 0, 0.5], ["O", "4g", 0.3047, 0, 0], ["O", "4j", 0, 0.1862, 0.5]], "relaxed_in": "r²SCAN", "starting_structure": "a calculated one from the Open Quantum Materials Database"}, "ground_state": {"method": "r²SCAN", "program": "dft", "energy_above_hull_meV_per_atom": 27, "magnetic_order": "none"}, "notes_on_the_results": {"notes": ["Without the coupling, neither edge is a threefold level that lies clear of the other bands, so no split-off energy is given.", "The remaining notes are on the crystal's structure and ground state.", "In r²SCAN, a gap as narrow as this crystal's is often half the real one, or less."]}, "run_times": {"this_property": ["r²SCAN+SOC single point with band energies (6 atoms, 192 k-points, with a search for the band edges over many further k-points): 7 s on 16 vCPUs (Intel Xeon)."]}}